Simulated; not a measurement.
{"formula": "MoCr2Pt8", "space_group": "C2/m", "property": "plasma frequency and Fermi velocity", "method": {"name": "r²SCAN", "program": "The DFT code and BoltzTraP2 26.3.1", "known_error": "In our tests on 28 metals, its plasma frequencies missed the measured ones by 13% in the median and were mostly too high, most of all in the magnets Fe and FeSn, at 1.7 and 2.6 times the measured."}, "notes": ["BoltzTraP2 interpolated the bands from 2740 irreducible k-points. The sums over the Fermi surface are at 300 K, without spin–orbit coupling. The plasma frequency is Drude's, unscreened. All electrons are taken to have one mean free path λ, which isn't calculated. Correlations that make electrons heavier are left out.", "These are the figures of the magnetic order that is given, and can change much with that order.", "The remaining notes are on the crystal's structure and ground state.", "r²SCAN puts the magnetic metals Cr, Fe and Co too low in energy beside many of their compounds, so one that has been made can seem unstable, most of all where that element is among its competing phases.", "r²SCAN can give a metal moments that are too large, or that the real one lacks, and can choose the wrong order."], "structure": {"cell": {"a": 14.026, "b": 3.927, "c": 6.222, "beta": 106.1}, "sites": [["Mo", "2a", 0, 0, 0], ["Cr", "4i", 0.2781, 0, 0.3647], ["Pt", "4i", 0.0968, 0, 0.4468], ["Pt", "4i", 0.1823, 0, 0.9181], ["Pt", "4i", 0.3639, 0, 0.8152], ["Pt", "4i", 0.4529, 0, 0.2712]], "relaxed_in": "r²SCAN", "starting_structure": "a calculated one from the Alexandria database"}, "values": {"plasma_frequency_eV": 2.43, "rms_fermi_velocity_1e5_m_per_s": 2.02, "resistivity_times_mean_free_path_1e-16_ohm_m2": 19.0, "lowest_plasma_frequency_eV": 2.06, "highest_plasma_frequency_eV": 2.71, "resistivity_times_mean_free_path_along_best_axis_1e-16_ohm_m2": 15.4, "resistivity_times_mean_free_path_along_worst_axis_1e-16_ohm_m2": 25.0}, "ground_state": {"method": "r²SCAN", "program": "dft", "energy_above_hull_meV_per_atom": 40, "magnetic_order": "antiferromagnetic"}, "notes_on_the_results": {"notes": ["The plasma frequency is 2.71 eV along b, 2.48 at 11° from c and 2.06 at 11° from the normal to the bc plane, with a root mean square of 2.43. On their own k-mesh, these sums have 0.83 states per eV and atom at the Fermi level.", "The resistivity times λ is 15.4 × 10⁻¹⁶ Ω m² along b, 18.9 at 16° from c and 25.0 at 16° from the normal to the bc plane, with a harmonic mean of 19.0."]}, "run_times": {"this_property": ["r²SCAN single point with band energies, 13 runs (11 atoms, 588 k-points, spin-polarised): from 57 s (bands at 128 k-points) to 2.6 min (bands at 457 k-points) on 16 vCPUs, summing to 20 min.", "BoltzTraP2, band interpolation and Boltzmann transport, 4 runs (11 atoms, 16 bands): from 6 s (128 irreducible k-points) to 54 s (2,740 irreducible k-points) on 4 vCPUs (AMD EPYC), summing to 78 s.", "Together these used 5.3 vCPU-hours."]}}